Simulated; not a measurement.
{"formula": "CsYPuI6", "space_group": "P312", "property": "electric field gradients and quadrupole couplings", "method": {"name": "r²SCAN+U (U = 1 eV on Pu)", "program": "dft", "known_error": "In our tests on 74 crystals, none a known magnet or with a U, 83 quadrupole couplings lay typically 10% from the measured ones, but small ones can be far off, and in four salts with nearly degenerate d orbitals Fe's Mössbauer splittings were mostly 1.6 to 3 times too large."}, "notes": ["The gradients are for atoms at rest. Vzz is the tensor's principal value of largest size. A coupling is the size of eQVzz/h, for the isotope's tabulated quadrupole moment Q (Stone, IAEA, INDC(NDS)-0833, 2021).", "Spin–orbit coupling is left out, which can move the gradients at and beside Pu and I. In our tests it moved some heavy elements' by next to nothing, and Bi's in Bi₂Se₃ by over half.", "The gradients are those of the magnetic state, whose order, uneven filling of the orbitals or slight distortion can give a site a gradient or an asymmetry that the structure's symmetry forbids. Where it makes a site's atoms differ, the largest is given. An NQR line leaves out the hyperfine field of that order, which would split it.", "The remaining notes are on the crystal's structure and ground state.", "The ground state's two gaps alone don't show whether spin–orbit coupling has inverted the bands.", "With spin–orbit coupling a gap in r²SCAN+U is usually too narrow, unless the bands are inverted, so it needn't be nearer the real one than the gap without.", "r²SCAN+U can choose the wrong magnetic order, or give one to a crystal that really has none."], "caution": "Some of these results are doubtful; see the notes after them.", "structure": {"cell": {"a": 8.048, "c": 8.672}, "sites": [["Cs", "1a", 0, 0, 0], ["Y", "1d", "1/3", "2/3", 0.5], ["Pu", "1f", "2/3", "1/3", 0.5], ["I", "6l", 0.0176, 0.3723, 0.2922]], "relaxed_in": "r²SCAN+U (U = 1 eV on Pu)", "starting_structure": "a calculated one from the Alexandria database"}, "values": {"sites": {"Cs": {"Vzz_1e21_V_per_m2": -2.95, "asymmetry": 0.0, "isotope": "133Cs", "quadrupole_coupling_size_MHz": 0.245, "highest_NQR_line_MHz": 0.052}, "Y": {"Vzz_1e21_V_per_m2": -1.15, "asymmetry": 0.0}, "Pu": {"Vzz_1e21_V_per_m2": null}, "I": {"Vzz_1e21_V_per_m2": -13.5, "asymmetry": 0.82, "Vzz_axis": "at 90° to its shortest bond (to Y)", "isotope": "127I", "quadrupole_coupling_size_MHz": 224, "highest_NQR_line_MHz": 61.1}}}, "ground_state": {"method": "r²SCAN+U", "program": "dft", "energy_above_hull_meV_per_atom": 16, "magnetic_order": "ferromagnetic", "kind_of_order_is_decided_in_this_method": false}, "notes_on_the_results": {"notes": ["In 10²¹ V/m², Vzz comes out as −0.79 (asymmetry 0.00) at Pu. That isn't given as a value, since the f shell may be partly filled, and this calculation can't be relied on for which of its orbitals are filled.", "By Löwdin's projections, I's p orbital along the axis of Vzz holds 1.85 electrons, and the two across it 1.75 each on average. These counts move charge from anions to cations, so they compare only between sites with like neighbours, and to about 0.03 electron. In our tests an imbalance of under 0.2 electron followed the gradient poorly.", "Where the asymmetry is near 1, Vzz's sign and axis say little.", "The remaining notes are on the crystal's structure and ground state.", "The ground state's moments on plutonium are the spins alone, without the orbital moments that spin–orbit coupling brings. The real moments on plutonium, and their order, may be quite different, or they may vanish.", "The magnetic order is undecided, since the lowest states are too close to rank with confidence. The spins lie 8.0 Å or more apart and hardly couple, so they would be paramagnetic at all but the lowest temperatures.", "The electrons with a U may settle in several states, and this is the lowest that a search found in this cell."]}, "run_times": {"this_property": ["r²SCAN+U single point with electric field gradients (9 atoms, 96 k-points, spin-polarised): 5.7 min on 4 vCPUs (Intel Xeon).", "r²SCAN+U single point (9 atoms, 96 k-points, spin-polarised): 5.0 min on 4 vCPUs (Intel Xeon).", "Together these used 42 vCPU-minutes."]}}